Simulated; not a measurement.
{"formula": "C4H6N2O4", "space_group": "P-1", "property": "band gap", "method": {"name": "HSE06, without phonons or spin–orbit coupling, but for the values that name the coupling", "program": "dft", "known_error": "In our tests on crystals of molecules or rare-gas atoms, HSE06's gap was 2 to 4.6 eV narrower than our G₀W₀'s and 3.8 narrower than one measured band gap, though 0.3 above one edge of absorption."}, "notes": ["Coordinates of k are in the reciprocal axes of the conventional cell."], "values": {"band_gap_eV": 4.67, "gap_type": "indirect", "valence_top_at": "zone-boundary point k = (0, 0.5, 0.5)", "conduction_bottom_at": "zone-boundary point k = (0.5, 0.5, 0.5)", "least_direct_gap_eV": 4.8, "least_direct_gap_at": "zone-boundary point k = (0.5, 0.5, 0.5)", "band_gap_with_spin_orbit_eV": 4.67}, "structure": {"cell": {"a": 5.39, "b": 7, "c": 8.093, "alpha": 69.3, "beta": 87.58, "gamma": 73.84}, "sites": [["C", "2i", 0.0056, 0.3929, 0.249], ["C", "2i", 0.092, 0.5955, 0.2068], ["C", "2i", 0.3358, 0.7574, 0.5885], ["C", "2i", 0.382, 0.783, 0.0648], ["H", "2i", 0.0926, 0.9446, 0.7027], ["H", "2i", 0.2275, 0.9203, 0.9868], ["H", "2i", 0.268, 0.4776, 0.6064], ["H", "2i", 0.3402, 0.0472, 0.5906], ["H", "2i", 0.4313, 0.8045, 0.185], ["H", "2i", 0.4517, 0.2443, 0.0131], ["O", "2i", 0.0218, 0.2615, 0.7431], ["O", "2i", 0.1099, 0.2537, 0.1905], ["O", "2i", 0.2954, 0.5927, 0.1115], ["O", "2i", 0.4734, 0.277, 0.4996], ["N", "2i", 0.1986, 0.6047, 0.6466], ["N", "2i", 0.252, 0.928, 0.6328]], "relaxed_in": "r²SCAN+rVV10", "starting_structure": "a measured one from the Crystallography Open Database"}, "ground_state": {"method": "r²SCAN+rVV10", "program": "dft", "energy_above_hull_meV_per_atom": 151, "band_gap_eV": 3.44, "magnetic_order": "none"}, "notes_on_the_results": {"notes": ["Spin–orbit coupling doesn't change the gap in r²SCAN on this structure, and so is taken not to change HSE06's.", "The remaining notes are on the crystal's structure and ground state.", "Its volume ends 6% smaller than in the measured structure from which it began. The calculation leaves out thermal and zero-point expansion."]}, "run_times": {"this_property": ["HSE06 single point with band energies (32 atoms, 24 k-points, bands at 6 k-points): 18 s on 16 vCPUs (AMD EPYC).", "r²SCAN single point, 2 runs (32 atoms): 6 s (45 k-points) and 10 s (140 k-points) on 16 vCPUs.", "r²SCAN single point with band energies, 3 runs (32 atoms, 45 k-points): from 6 s (bands at 45 k-points) to 8 s (bands at 69 k-points) on 16 vCPUs, summing to 21 s.", "r²SCAN+SOC single point with band energies (32 atoms, 45 k-points, with a search for the band edges over many further k-points): 15 s on 16 vCPUs (AMD EPYC).", "Together these used 19 vCPU-minutes.", "Of these, the runs added for a study of the band edges with spin–orbit coupling (methods run: r²SCAN, r²SCAN+SOC) used 14 vCPU-minutes.", "A calculation may also rest on runs that weren't added for it."]}}